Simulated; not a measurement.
{"film": "IrAl", "face": "IrAl(110)", "precursor": "IrCp(CO)2", "co_reactants": ["AlI3", "H2"], "abbreviations": {"CpH": "cyclopentadiene, C5H6", "Cp": "cyclopentadienyl, C5H5"}, "about": "A calculated cycle of thermal atomic layer deposition (ALD), in growth on one face of the film itself, so it says nothing of nucleation on another material. Its values are calculated, and use a measurement only where they say so. The precursor and the process may never have been tried, and volatility wasn't calculated. * marks an adsorbed species, (g) a gas and (s) a solid. Formulas show which atoms are joined, and no multiple bonds.", "caveat": "In rev-vdW-DF2's tests of this slab with Cl, CO and an adatom, a finer k-mesh than the energies' moved an energy of adsorption by up to 0.04 eV (2.2%), a wider cell (where the site was the same) by 0.02 eV (1.0%), and more held layers by 0.08 eV (4.1%), where the percentages are of those energies' mean size.", "series": ["Thermal ALD on IrAl(110) with AlI3 and then H2, in which the metal's precursor changes", "Thermal ALD on IrAl(110) from IrCp(CO)2, in which the co-reactant changes", "Thermal ALD from IrCp(CO)2 and AlI3 and then H2, in which the film or its face changes"], "conditions": "IrCp(CO)2 at 10 Pa for 2 s, then AlI3 at 100 Pa for 10 s, then H2 at 100 Pa for 10 s, each followed by 5 s in vacuum. Single AlI3 units are in equilibrium with larger molecules, which are taken to land as such units with no barrier.", "method": {"slab": "The slab was cut from the crystal at rev-vdW-DF2's lattice (a = 3.006 Å), and is 6.5 Å thick, with its lowest 50% of atoms held and Al and Ir outermost. In rev-vdW-DF2 it had the lowest surface energy, by only 1 to 3%, of 8 endings of 5 low-index faces that aren't polar, each in its smallest cell, at chemical potentials midway between those of the film's equilibria with its two neighbouring solids.", "dft": "Plane-wave PAW DFT in our DFT code. Each adsorbed fragment and each step was calculated alone on a slab about 11 to 14 Å wide. Learned potentials proposed poses and paths, and rev-vdW-DF2 gave the structures and the adsorbates' harmonic vibrations. r²SCAN+rVV10, optB88-vdW and RPBE are single points on those. optB88-vdW is close kin to rev-vdW-DF2, so their agreement shows little. RPBE has no dispersion, and can leave a molecule unbound on those structures, which acts as a false barrier to its landing, so its kinetics means little for bulky precursors.", "network": "The steps were listed by rule: the loss of each ligand, the scissions of small fragments, chosen transfers of H and of ligands, and the ways to volatile products. A step outside that list may be faster. A metal complex or silane that any of our cycles doses is taken only in the pose in which it lands, even where a step makes it on the face. Some have a form that is lower by 0.2 to about 2 eV, so such a step can be far too slow. A larger ligand breaks down only by the one or two routes that a rough search with the learned potential PET-MAD found easiest, and takes H in one order. That choice matters: for one Ru precursor, adding other cycles' carbon fragments cut the growth 7 to 600 times, and the precursor's own deposition thousands of times. The co-reactant by itself runs on all this cycle's steps, which depend on the precursor's ligands, so its own deposit, and whether growth counts as self-limited, can differ greatly between cycles on one face.", "rates": "Harmonic transition-state theory, on the adsorbates' own modes less a saddle's lowest, with those under 50 cm⁻¹ raised to that, and ideal gases with their full entropy. There's no tunnelling, and equivalent paths count once. Diffusion and a molecule's landing in its adsorbed state are assumed to have no barrier. An atom joins or leaves a solid, with no barrier, as a bare adatom. On a flat face a lone one usually lies well above the solid, so the last ligand may leave more easily at a real step or island. A metal atom can also do so with one of the face's O, as at a kink, and in a further run with one halogen. Either can give etching, which may or may not be real. Where DFT's layers of a compound film's own elements, or of Al or Zn, gather into islands, atoms also pass straight between those and the solids, which can speed etching as well as growth, though a step's values are a lone adatom's. Other atoms first have to leave theirs.", "simulation": "Our own mean-field rate equations, with 15 sites a nm² and nothing fitted to measurements, ran from the clean face for up to 100 cycles. Residues can go on building up for thousands, so even a growth that isn't marked as still changing may later fall, or stop. By-products never return, one with a metal, Si or B but no C or H leaves no faster than its vapour pressure in that functional allows (where it isn't also a reactant, and the calculated solids and 100 Pa of O2 can make it up; RPBE's is often many powers of ten above the others', and can give false etching), and the face keeps its structure. In a cycle, residues stay on top and block the face, and a solid that their chemical potentials favour is only noted. The precursor was also run by itself, on the steps that all its cycles on this face share, and once more with its metal's carbides, nitrides, oxides and phosphides free to grow and one atomic layer of the film within reach. Any carbon of its own can also become graphite, with no barrier, in a third such run, and in no other. In those three its own O, and its N except on a nitride, are crowded as its other fragments are. No other solid has a surface of its own, so the model can miss the growth of an oxide that ends a real window. The cycles ended sooner only where they repeated exactly, or were very slow to integrate. Any others are marked as still changing if their deposit varied by over 5% plus 0.005 atoms a nm² in the last 30, unless they swing. A swing's mean can depend on the time steps. The metal and each calculated compound of the film's two elements can grow, with no barrier to nucleation or to mixing, though a bare metal atom reaches a compound only through its pure solid, and one atomic layer of the earlier film can react in each cycle, or in the whole of a reactant's run by itself. Many windows rest on that depth. Bare foreign adatoms that are under 1e-20 a site name no solid, unless the face also holds islands of them, or bare carbon chains.", "crowding": "A fragment's binding weakens as in DFT's layers of it, or of one with the same two or more atoms other than H, and steeply beyond the densest, which a small cell can make too sharp for a large ligand. Any other, and NH3, is raised by the layer's spreading pressure times its van der Waals footprint, and if it's volatile by at most its binding. Any attraction in DFT's layers is left out, unless single atoms gather into islands. A gas with a calculated vapour pressure counts as volatile above 1e-4 Pa, a sharp switch that can itself start or stop the growth. Only this cycle's own layers lend their curves, so another cycle on this face may crowd the same fragment differently. A molecule that may lie on top of the layer takes almost no room, so one that evaporates slowly can pile up past a layer. A metal complex's saddle is raised as its reactants are, and any other by the mean of its two sides. There are no hydrogen bonds between unlike species, so NH3 and H2O are hindered too much. In 5678 of our rev-vdW-DF2 calculations of a fragment or a saddle in a layer of another, made after this rule was chosen, the mean rise was 0.52 eV, and 0.80 eV by this rule, whose mean error was 0.50 eV (77% of the rises' mean size). 40% of those layers were of O, CO, Cl or F, and 75% on pure metals. A full layer can jam, since a step's products need their whole size in it, which can give a false lack of growth. Growth can be very sensitive to those sizes: making one residue 7% smaller cut one cycle's a hundredfold, and giving fragments that differ only in H their own sizes, in place of one, moved some onsets by over 200 K, in several functionals alike. The model also assumes that H crowds only H, that bare metal atoms crowd only each other, that a co-reactant's own O, N, halogen, Si, B, Al or Zn species crowd only each other (but for O beside a halide or oxide precursor), and that all the rest crowd each other. In DFT's layers those groups do crowd each other. The assumption stands in for a real layer's defects and for reactions on top of it, so the groups' amounts can add up to more than a real face holds. One further run has a single group. Where a layer was calculated in two cells, and its lone fragment binds more strongly in the wider one than in the narrower, that gain is left out, as is any smaller repulsion."}, "checks_against_measurements": ["This model missed our pass mark against published processes (70% of each outcome right, and temperatures within 50 K, better than guessing their median and 75% in order). So did an earlier version, whose cases guided its changes. It ran at its own doses, on flat faces, and is fitted to no case, but wasn't built blind to any. Growth counted, self-limited or not, at any temperature that the paper tried, unless one foreign solid stayed favoured. The figures are rev-vdW-DF2's. Its new cases are too few for a pass. Of 6 processes that grew the metal, it grew it in 3, but all of those are just old cases with one more dose. In 6 that grew an oxide or a nitride, it grew no metal, but nothing else either. For 7 precursors, its temperatures of decomposition were a mean 219 K from the published ones (42% of the absolute temperature; +162 K with its sign), or 120 K (23%; +40 K) if their carbon can become graphite, against 85 K for guessing their median. Many of the published ones are only upper bounds, and one is disputed. On the old cases, which are no test of the changes, it grew the metal in 19 of the 24 that did (RPBE in 4, and rev-vdW-DF2 in 2 if every adsorbate crowds every other), and wrongly in 3 of the 11 that didn't. It was off by 78 K (16%; +58 K) in 18 lowest reported temperatures of growth, against 47 K for guessing, and by 267 K (50%; +255 K) in 8 of decomposition, or 126 K (24%; +37 K) with graphite, against 86 K. Temperatures outside 50 to 650 °C count as those ends, and without graphite 9 of the 15 precursors didn't decompose below 650 °C. Most of the processes that grew the metal burn the ligands of Ru, Rh or Ir, and none confirms the model's growth from a chloride, or of a silicide or an aluminide.", "Against the tabulated enthalpies of 26 whole reactions of 12 precursors (halides, carbonyls and RuO₄), for each molecule of precursor, the mean absolute error was 1.57 eV (47% of the mean size) in rev-vdW-DF2, 1.59 (47%) in r²SCAN+rVV10, 1.94 (57%) in optB88-vdW and 1.76 (52%) in RPBE. Every one was too far uphill in every method, so the methods' spread doesn't show this error. VASP repeated three of them in all but RPBE, and was a further 0.05 to 0.36 eV uphill (2% to 13% of the error). In rev-vdW-DF2, 93 differences between them of over 0.3 eV (5.1 on average) were 15% off, and 95% had the right sign. So rev-vdW-DF2 missed our pass mark (0.5 eV and 15%). For 3 that burn two precursors' ligands, the mean absolute error was 5.53 eV (8.9% of the mean size) in rev-vdW-DF2, 4.46 (7.1%) in r²SCAN+rVV10, 5.67 (9.1%) in optB88-vdW and 4.88 (7.8%) in RPBE. So rev-vdW-DF2 missed our pass mark (the same).", "Against 15 barriers of small molecules on Ru, Rh, Ir and NiAl, derived from measurements (three are those of functionals that match molecular beams, one of them RPBE), the mean absolute error was 0.41 eV (46% of the mean size) in rev-vdW-DF2, 0.50 (55%) in r²SCAN+rVV10, 0.35 (39%) in optB88-vdW and 0.16 (18%) in RPBE. On average rev-vdW-DF2 put the 7 from the gas 0.56 eV (77%) too low, the 5 splittings on the surface 0.29 eV (31%) too low and the 3 recombinations 0.28 eV (22%) too high. In rev-vdW-DF2, 29 differences between them of over 0.2 eV (0.87 on average) were 58% off, and 86% had the right sign. So rev-vdW-DF2 missed our pass mark (0.2 eV and 25%, with differences under 50% off and 85% right in sign). RPBE met it. Trends between faces are barely tested. No measured case had a halogen, a precursor or a large ligand, or was on Mo or a silicide.", "Against 9 binding energies of H, O and small molecules on Ru, Rh and Ir, derived from measurements, the mean absolute error was 0.33 eV (29% of the mean size) in rev-vdW-DF2, 0.49 (43%) in r²SCAN+rVV10, 0.33 (29%) in optB88-vdW and 0.29 (25%) in RPBE. In rev-vdW-DF2, all of them were too strong. RPBE's error is mostly that of NH₃ and two alkanes, which it binds too weakly or not at all. In rev-vdW-DF2, 7 differences between them of over 0.2 eV (0.61 on average) were 25% off, and 100% had the right sign. So rev-vdW-DF2 missed our pass mark (0.2 eV and 25%, with differences under 50% off and 85% right in sign). Trends between faces are barely tested. No measured case had a halogen, a precursor or a large ligand, or was on Mo or a compound."], "this_network": {"fragments": 90, "steps": {"with a saddle": 120, "with no saddle on their lowest proposed path": 1, "with an estimated top": 5, "dropped, since a fragment of theirs falls apart by itself": 1}, "layers": 15}, "how_steps_are_given": "Each functional's list is the reaction energy and the barrier (electronic, in eV), and log10 of the rate constant per second at 200, 300 and 400 °C. All are for the bare face, and count from reactants that lie apart, so crowding changes them. A rate is the constant times each reactant's coverage, and a landing's is for one site at its dose's pressure. The bonds and the prefactor are rev-vdW-DF2's, and the prefactor goes with the electronic barrier at 300 °C. The lists of fastest steps rank only scissions, chosen transfers and desorption, and not additions or most other reverse steps, which may be faster.", "cycle": {"simulation": "rev-vdW-DF2's at 250 °C", "outcome": "self-limited growth", "its last cycle's balance for each Ir atom, to two figures, without traces but with side reactions, which an endless supply of gas can make huge": "IrCp(CO)2(g) + 0.98 AlI3(g) + 0.5 H2(g) → IrAl(s) + 0.99 CpH(g) + 2 CO(g) + 1.5 I2(g)", "doubt": "For its gases to leave at 250 °C, the model's crowding has to weaken their binding: I2's by at least 1.8 eV. On a real face they may stay, or react in another way.", "route": "One closed route along that cycle's net flows, for one unit of IrAl. Others run beside it, so its net reaction needn't be the balance.", "net": {"reaction": "IrCp(CO)2(g) + AlI3(g) + 1/2 H2(g) → IrAl(s) + CpH(g) + 2 CO(g) + 3/2 I2(g)", "electronic energy, and free energy at 200, 300 and 400 °C with each gas at 1 bar, in eV": {"rev-vdW-DF2": [2.06, 0.75, 0.49, 0.24], "r²SCAN+rVV10": [2.23, 0.92, 0.66, 0.41], "optB88-vdW": [2.1, 0.8, 0.54, 0.28], "RPBE": [2.19, 0.88, 0.62, 0.37]}, "agreement": "The functionals agree on the sign at 300 °C, where they differ by up to 0.17 eV, or 29% of its mean size.", "by_other_methods": {"about": "Enthalpy at 298 K, partly from measurement. The gases and the solid's free atoms are in each method, in Gaussians, with rev-vdW-DF2's vibrations. The atoms condense by their elements' measured enthalpies of sublimation (CRC Handbook, 2000), and a compound forms from its elements in rev-vdW-DF2. It has no spin–orbit coupling, whose lowering of a heavy atom would put deposition further downhill. No rate or simulation uses it. Against the tabulated enthalpies of 12 reductions of gaseous halides and oxides by H₂, the mean absolute error was 0.46 eV (20% of the mean size) in ωB97M-V, 0.55 (23%) in ωB97M(2) and 0.35 (15%) in CCSD(T). So ωB97M-V missed our pass mark (0.5 eV and 15%). On the 26 reactions by which the slabs' methods were checked, the mean absolute error was 0.72 eV (21% of the mean size) in ωB97M-V, 0.85 (25%) in ωB97M(2) and 0.32 (9.4%) in CCSD(T). On the 3 that burn ligands, the mean absolute error was 1.68 eV (2.7% of the mean size) in ωB97M-V, 1.68 (2.7%) in ωB97M(2) and 0.32 (2.1%) in CCSD(T) (on the 1 that gave a value). No scored case had Rh or Ir.", "enthalpy_at_25_°C_eV": {"CCSD(T)": 2.26, "ωB97M-V": 1.95, "ωB97M(2)": 2.89}}}, "doses": [{"dose": "IrCp(CO)2", "sum": "IrCp(CO)2(g) + AlI* → IrAl(s) + CCHCHCHC* + 2 CO(g) + H2(g) + I*", "steps": [{"step": "IrCp(CO)2(g) → IrCp(CO)2*", "rev-vdW-DF2": [-2.86, 0.0, 3.7, 3.6, 3.6], "r²SCAN+rVV10": [-3.29, 0.0, 3.7, 3.6, 3.6], "optB88-vdW": [-2.76, 0.0, 3.7, 3.6, 3.6], "RPBE": [-1.23, 0.0, 3.7, 3.6, 3.6]}, {"step": "IrCp(CO)2* → IrCp(CO)* + CO*", "rev-vdW-DF2": [-0.61, 0.27, 9.9, 10.4, 10.8], "r²SCAN+rVV10": [-0.66, 0.23, 10.3, 10.7, 11.0], "optB88-vdW": [-0.64, 0.23, 10.3, 10.7, 11.0], "RPBE": [-0.72, 0.19, 10.7, 11.1, 11.4], "bonds_at_the_saddle": "Ir–C 3.10 Å", "log10_prefactor": 12.7}, {"step": "IrCp(CO)* → Ir(Cp)* + CO*", "rev-vdW-DF2": [-0.34, 0.12, 11.3, 11.5, 11.7], "r²SCAN+rVV10": [-0.4, 0.07, 11.7, 11.9, 12.0], "optB88-vdW": [-0.34, 0.12, 11.2, 11.5, 11.6], "RPBE": [-0.52, 0.08, 11.7, 11.9, 12.0], "bonds_at_the_saddle": "Ir–C 2.65 Å", "log10_prefactor": 12.5}, {"step": "Ir(Cp)* → Ir(cyclo[CCHCHCHCH])* + H*", "rev-vdW-DF2": [0.19, 1.12, 1.3, 3.1, 4.4], "r²SCAN+rVV10": [0.12, 1.07, 1.8, 3.6, 4.8], "optB88-vdW": [0.33, 1.28, -0.4, 1.7, 3.2], "RPBE": [0.43, 1.35, -1.2, 1.1, 2.7], "bonds_at_the_saddle": "C–H 1.41 Å", "log10_prefactor": 13.0}, {"step": "Ir(cyclo[CCHCHCHCH])* → Ir* + cyclo[CCHCHCHCH]*", "rev-vdW-DF2": [1.21, 1.31, -0.3, 2.1, 3.8], "r²SCAN+rVV10": [1.41, 1.52, -2.5, 0.3, 2.2], "optB88-vdW": [1.07, 1.19, 1.0, 3.2, 4.7], "RPBE": [1.3, 1.43, -1.5, 1.1, 2.9], "bonds_at_the_saddle": "Ir–C 2.63 Å", "log10_prefactor": 13.7}, {"step": "cyclo[CCHCHCHCH]* → cyclo[CCCHCHCH]* + H*", "rev-vdW-DF2": [-0.34, 0.47, 9.2, 9.9, 10.4], "r²SCAN+rVV10": [-0.44, 0.41, 9.9, 10.5, 10.9], "optB88-vdW": [-0.32, 0.5, 8.9, 9.7, 10.2], "RPBE": [-0.32, 0.5, 9.0, 9.7, 10.2], "bonds_at_the_saddle": "C–H 1.43 Å", "log10_prefactor": 14.1}, {"step": "cyclo[CCCHCHCH]* → CCHCHCHC*", "rev-vdW-DF2": [-0.34, 0.81, 4.7, 6.2, 7.2], "r²SCAN+rVV10": [-0.4, 0.86, 4.3, 5.8, 6.9], "optB88-vdW": [-0.27, 0.81, 4.8, 6.2, 7.2], "RPBE": [-0.35, 0.87, 4.1, 5.7, 6.8], "bonds_at_the_saddle": "C–C 2.25 Å", "log10_prefactor": 13.3}, {"step": "AlI* → Al* + I*", "rev-vdW-DF2": [0.22, 0.58, 6.2, 7.2, 8.0], "r²SCAN+rVV10": [0.24, 0.65, 5.4, 6.6, 7.4], "optB88-vdW": [0.33, 0.61, 5.9, 7.0, 7.8], "RPBE": [0.63, 0.87, 3.1, 4.7, 5.8], "bonds_at_the_saddle": "Al–I 2.78 Å", "log10_prefactor": 12.3}, {"step": "CO* → CO(g)", "times": "2", "rev-vdW-DF2": [2.19, 2.19, -6.7, -2.8, -0.1], "r²SCAN+rVV10": [2.42, 2.42, -9.0, -4.7, -1.7], "optB88-vdW": [2.11, 2.11, -5.8, -2.0, 0.6], "RPBE": [1.85, 1.85, -3.1, 0.2, 2.5], "log10_prefactor": 16.5}, {"step": "2 H* → H2*, with no saddle by assumption", "note": "Many starts of H2* fell apart as they relaxed on the learned potential PET-MAD, so the simulation lets it split and rejoin with no saddle, beside any path that has one. DFT didn't test that.", "reaction_energy_eV": {"rev-vdW-DF2": 1.2, "r²SCAN+rVV10": 1.43, "optB88-vdW": 1.09, "RPBE": 1.04}}, {"step": "H2* → H2(g)", "rev-vdW-DF2": [0.04, 0.04, 11.7, 11.6, 11.5], "r²SCAN+rVV10": [0.04, 0.04, 11.7, 11.6, 11.5], "optB88-vdW": [0.06, 0.06, 11.5, 11.5, 11.4], "RPBE": [-0.01, 0.0, 12.2, 12.0, 11.9], "log10_prefactor": 11.9}, {"step": "Ir* → Ir(s)", "reaction_energy_eV": {"rev-vdW-DF2": -1.71, "r²SCAN+rVV10": -1.82, "optB88-vdW": -1.55, "RPBE": -1.53}}, {"step": "Ir(s) + Al* → IrAl(s)", "reaction_energy_eV": {"rev-vdW-DF2": -0.97, "r²SCAN+rVV10": -1.13, "optB88-vdW": -0.99, "RPBE": -1.17}}]}, {"dose": "AlI3", "sum": "AlI3(g) + I* → AlI* + 3/2 I2(g)", "steps": [{"step": "AlI3(g) → AlI3*", "rev-vdW-DF2": [-3.26, 0.0, 4.6, 4.6, 4.5], "r²SCAN+rVV10": [-3.6, 0.0, 4.4, 4.6, 4.5], "optB88-vdW": [-3.19, 0.0, 4.6, 4.6, 4.5], "RPBE": [-1.97, 0.0, 4.6, 4.6, 4.5]}, {"step": "AlI3* → AlI* + 2 I*, with no saddle by assumption", "note": "Many starts of AlI3* fell apart as they relaxed on the learned potential PET-MAD, so the simulation lets it split and rejoin with no saddle, beside any path that has one. DFT didn't test that.", "reaction_energy_eV": {"rev-vdW-DF2": -0.53, "r²SCAN+rVV10": -0.68, "optB88-vdW": -0.4, "RPBE": -0.55}}, {"step": "2 I* → I2(g)", "times": "3/2", "note": "No minimum was found for I2*, whose pieces stand for it.", "rev-vdW-DF2": [3.62, 3.62, -22.3, -15.7, -11.1], "r²SCAN+rVV10": [4.08, 4.08, -27.1, -19.7, -14.6], "optB88-vdW": [3.49, 3.49, -20.9, -14.6, -10.2], "RPBE": [2.67, 2.67, -12.2, -7.4, -4.0], "log10_prefactor": 16.1}]}, {"dose": "H2", "sum": "CCHCHCHC* + 3/2 H2(g) → CpH(g)", "steps": [{"step": "CCHCHCHC* → cyclo[CCCHCHCH]*", "rev-vdW-DF2": [0.34, 1.15, 1.1, 3.2, 4.7], "r²SCAN+rVV10": [0.4, 1.26, 0.0, 2.3, 3.9], "optB88-vdW": [0.27, 1.08, 2.0, 3.9, 5.3], "RPBE": [0.35, 1.22, 0.4, 2.6, 4.2], "bonds_at_the_saddle": "C–C 2.25 Å", "log10_prefactor": 13.4}, {"step": "H2(g) → H2*", "times": "3/2", "rev-vdW-DF2": [-0.04, 0.0, 5.8, 5.7, 5.7], "r²SCAN+rVV10": [-0.04, 0.0, 5.8, 5.7, 5.7], "optB88-vdW": [-0.06, 0.0, 5.8, 5.7, 5.7], "RPBE": [0.01, 0.01, 5.8, 5.7, 5.7]}, {"step": "H2* → 2 H*, with no saddle by assumption", "times": "3/2", "note": "Many starts of H2* fell apart as they relaxed on the learned potential PET-MAD, so the simulation lets it split and rejoin with no saddle, beside any path that has one. DFT didn't test that.", "reaction_energy_eV": {"rev-vdW-DF2": -1.2, "r²SCAN+rVV10": -1.43, "optB88-vdW": -1.09, "RPBE": -1.04}}, {"step": "cyclo[CCCHCHCH]* + H* → cyclo[CCHCHCHCH]*", "rev-vdW-DF2": [0.34, 0.81, 3.6, 5.1, 6.2], "r²SCAN+rVV10": [0.44, 0.85, 3.2, 4.8, 5.9], "optB88-vdW": [0.32, 0.82, 3.5, 5.0, 6.1], "RPBE": [0.32, 0.81, 3.6, 5.1, 6.1], "bonds_at_the_saddle": "C–H 1.43 Å", "log10_prefactor": 12.2}, {"step": "cyclo[CCHCHCHCH]* + H* → (Cp)*", "rev-vdW-DF2": [-0.39, 0.52, 7.0, 8.0, 8.7], "r²SCAN+rVV10": [-0.38, 0.54, 6.9, 7.9, 8.5], "optB88-vdW": [-0.37, 0.55, 6.7, 7.7, 8.4], "RPBE": [-0.34, 0.52, 7.0, 8.0, 8.7], "bonds_at_the_saddle": "C–H 1.57 Å", "log10_prefactor": 12.6}, {"step": "(Cp)* + H* → CpH*", "rev-vdW-DF2": [-0.18, 0.85, 3.1, 4.7, 5.7], "r²SCAN+rVV10": [-0.25, 0.82, 3.5, 4.9, 5.9], "optB88-vdW": [-0.14, 0.95, 2.1, 3.8, 4.9], "RPBE": [-0.18, 0.94, 2.1, 3.8, 5.0], "bonds_at_the_saddle": "C–H 1.58 Å", "log10_prefactor": 12.1}, {"step": "CpH* → CpH(g)", "rev-vdW-DF2": [2.08, 2.08, -2.9, 0.8, 3.4], "r²SCAN+rVV10": [2.45, 2.45, -6.8, -2.4, 0.6], "optB88-vdW": [1.87, 1.87, -0.6, 2.7, 5.0], "RPBE": [0.84, 0.84, 10.4, 11.8, 12.7], "log10_prefactor": 19.1}]}]}, "competing_reactions": {"fastest_steps_of_each_reactant_and_ligand": {"IrCp(CO)2*": [{"step": "IrCp(CO)2* → IrCp(CO)* + CO*", "values": "as above"}, {"step": "IrCp(CO)2* → Ir(CO)2* + (Cp)*", "note": "Its top is the highest of several saddles.", "rev-vdW-DF2": [-0.11, 0.52, 8.4, 9.2, 9.8], "r²SCAN+rVV10": [-0.05, 0.61, 7.5, 8.5, 9.2], "optB88-vdW": [-0.17, 0.45, 9.1, 9.8, 10.4], "RPBE": [-0.08, 0.89, 4.4, 6.0, 7.1], "bonds_at_the_saddle": "Ir–C 2.75 Å", "log10_prefactor": 13.8}, {"step": "IrCp(CO)2* → Ir(cyclo[CCHCHCHCH])(CO)2* + H*", "rev-vdW-DF2": [-0.27, 0.68, 6.7, 7.7, 8.4], "r²SCAN+rVV10": [-0.24, 0.62, 7.3, 8.2, 8.9], "optB88-vdW": [-0.22, 0.8, 5.5, 6.7, 7.6], "RPBE": [-0.03, 0.9, 4.3, 5.7, 6.8], "bonds_at_the_saddle": "C–H 1.33 Å", "log10_prefactor": 13.7}, {"step": "IrCp(CO)2* → IrCp(CO)2(g)", "rev-vdW-DF2": [2.86, 2.86, -11.2, -6.0, -2.4], "r²SCAN+rVV10": [3.29, 3.29, -15.7, -9.7, -5.5], "optB88-vdW": [2.76, 2.76, -10.0, -5.0, -1.6], "RPBE": [1.23, 1.23, 6.2, 8.4, 9.9], "log10_prefactor": 19.2}], "AlI3*": [{"step": "AlI3* → AlI* + 2 I*, with no saddle by assumption", "values": "as above"}, {"step": "AlI3* → AlI2* + I*", "rev-vdW-DF2": [-0.03, 0.03, 12.0, 12.1, 12.1], "r²SCAN+rVV10": [-0.07, 0.01, 12.3, 12.3, 12.3], "optB88-vdW": [0.04, 0.05, 11.8, 11.9, 12.0], "RPBE": [-0.06, 0.06, 11.7, 11.9, 11.9], "bonds_at_the_saddle": "Al–I 3.28 Å", "log10_prefactor": 12.4}, {"step": "AlI3* → AlI3(g)", "rev-vdW-DF2": [3.26, 3.26, -16.5, -10.7, -6.6], "r²SCAN+rVV10": [3.6, 3.6, -20.2, -13.7, -9.2], "optB88-vdW": [3.19, 3.19, -15.7, -10.0, -6.0], "RPBE": [1.97, 1.97, -2.7, 0.7, 3.1], "log10_prefactor": 18.0}], "H2*": [{"step": "H2* → 2 H*, with no saddle by assumption", "values": "as above"}, {"step": "H2* → H2(g)", "values": "as above"}, {"step": "H2* → 2 H*", "rev-vdW-DF2": [-1.2, 0.11, 10.2, 10.4, 10.5], "r²SCAN+rVV10": [-1.43, 0.03, 11.0, 11.0, 11.1], "optB88-vdW": [-1.09, 0.13, 10.0, 10.2, 10.3], "RPBE": [-1.04, 0.21, 9.1, 9.5, 9.8], "bonds_at_the_saddle": "H–H 0.77 Å", "log10_prefactor": 11.3}], "(Cp)*": [{"step": "(Cp)* → cyclo[CCHCHCHCH]* + H*", "rev-vdW-DF2": [0.39, 0.91, 4.9, 6.4, 7.4], "r²SCAN+rVV10": [0.38, 0.91, 4.8, 6.4, 7.4], "optB88-vdW": [0.37, 0.92, 4.7, 6.3, 7.3], "RPBE": [0.34, 0.85, 5.5, 6.9, 7.9], "bonds_at_the_saddle": "C–H 1.57 Å", "log10_prefactor": 14.4}], "CO*": [{"step": "CO* → CO(g)", "values": "as above"}, {"step": "CO* → C* + O*", "rev-vdW-DF2": [1.5, 2.81, -17.1, -12.0, -8.4], "r²SCAN+rVV10": [1.54, 3.0, -19.1, -13.7, -9.8], "optB88-vdW": [1.4, 2.82, -17.2, -12.1, -8.5], "RPBE": [2.09, 3.19, -21.1, -15.4, -11.3], "bonds_at_the_saddle": "C–O 1.79 Å", "log10_prefactor": 12.7}]}, "the_precursor_alone": {"about": "One dose and purge of the precursor on the clean face at 400 °C, in rev-vdW-DF2's simulation.", "gases_given_off_less_taken_up_per_nm2": {"CO(g)": 7.9, "H2(g)": 5.1, "IrCp(CO)2(g)": -3.9}, "left_on_each_nm2": {"CCHCHCC*": 2.3, "CCHCHCHC*": 1.6, "Ir*": 0.065}, "one_of_its_routes": "IrCp(CO)2(g) → Ir(s) + CCHCHCHC* + 2 CO(g) + H2(g)", "steps": [{"step": "IrCp(CO)2(g) → IrCp(CO)2*", "values": "as above"}, {"step": "IrCp(CO)2* → IrCp(CO)* + CO*", "values": "as above"}, {"step": "IrCp(CO)* → Ir(Cp)* + CO*", "values": "as above"}, {"step": "Ir(Cp)* → Ir(cyclo[CCHCHCHCH])* + H*", "values": "as above"}, {"step": "Ir(cyclo[CCHCHCHCH])* → Ir* + cyclo[CCHCHCHCH]*", "values": "as above"}, {"step": "cyclo[CCHCHCHCH]* → cyclo[CCCHCHCH]* + H*", "values": "as above"}, {"step": "cyclo[CCCHCHCH]* → CCHCHCHC*", "values": "as above"}, {"step": "CO* → CO(g)", "times": "2", "values": "as above"}, {"step": "2 H* → H2*, with no saddle by assumption", "values": "as above"}, {"step": "H2* → H2(g)", "values": "as above"}, {"step": "Ir* → Ir(s)", "values": "as above"}]}, "by_thermodynamics": {"about": "Each reactant's most favourable overall reaction by itself or with the film, whatever its rate, among the calculated solids and this network's gases, by rev-vdW-DF2's free energy at 300 °C.", "IrCp(CO)2": {"reaction": "4/3 IrAl(s) + IrCp(CO)2(g) → 2/3 Al2O3(s) + 7/3 Ir(s) + 23/4 C(s) + 5/4 CH4(g)", "electronic energy, and free energy at 200, 300 and 400 °C with each gas at 1 bar, in eV": {"rev-vdW-DF2": [-8.05, -7.51, -7.39, -7.27], "r²SCAN+rVV10": [-8.5, -7.96, -7.85, -7.73], "optB88-vdW": [-8.4, -7.86, -7.74, -7.62], "RPBE": [-5.38, -4.83, -4.72, -4.6]}, "agreement": "The functionals agree on the sign at 300 °C, where they differ by up to 3.13 eV, or 45% of its mean size."}, "AlI3": "none", "H2": "none"}, "decomposition_in_the_gas": {"method": "Single points in Gaussian bases in our DFT code, on PBE0-D3(BJ) structures, for the single steps that a search with the learned potential OrbMol-v2 found likeliest. Saddles have transition-state theory's rates, and bonds that break without one a ceiling, from rejoining at every collision. The rates are for 10 Pa of the vapour in 100 Pa of N2, and are forward ones alone, so less is lost where the products rejoin. Surfaces, chains and routes of several steps aren't counted, and can be far faster. Against 5 measured rates of silanes' and aluminium alkyls' eliminations at high pressure, the rates were off by a mean factor of 18.1 in ωB97M-V, 19.8 in PBE0-D3(BJ) and 86.0 in r²SCAN-D4. As free-energy barriers, in ωB97M-V, 8 differences between them of over 0.2 eV (0.68 on average) were 29% off, and 100% had the right sign. So ωB97M-V missed our pass mark (tenfold, with differences under 50% off and 85% right in sign). No transition metal's rate was checked, nor the slowing at low pressure. These rates aren't in the simulation.", "IrCp(CO)2": {"fastest_at_400_°C": "IrCp(CO)2 → IrCp(CO) + CO", "doubts": ["Some of these results are doubtful; see the notes after them."], "log10 of a ceiling on the calculated channels' forward rate per second at 200, 300 and 400 °C": {"ωB97M-V": [-11.3, -6.1, -2.4], "PBE0-D3(BJ)": [-14.3, -8.5, -4.5], "r²SCAN-D4": [-14.4, -8.6, -4.6], "ωB97M(2)": [-14.0, -8.3, -4.4], "CCSD(T)": [-12.7, -7.2, -3.4]}, "notes_on_the_results": {"doubts": ["The fastest channel, IrCp(CO)2 → IrCp(CO) + CO, needs a change of spin, so its real rate may be lower by many powers of ten."]}}, "AlI3": {"fastest_at_400_°C": "AlI3 → AlI2 + I", "log10 of a ceiling on the calculated channels' forward rate per second at 200, 300 and 400 °C": {"ωB97M-V": [-21.0, -15.3, -11.3], "PBE0-D3(BJ)": [-20.9, -15.2, -11.2], "r²SCAN-D4": [-20.4, -14.8, -10.9], "ωB97M(2)": [-22.0, -16.1, -12.0], "CCSD(T)": [-21.9, -16.1, -12.0]}, "notes_on_the_results": {"doubts": ["The splitting of Al2I6 isn't counted as decomposition. In ωB97M-V, 14.1% of the formula units in 10 Pa are single AlI3 at 100 °C, and 100% at 400 °C. The total lacks their reactions with each other, and the oligomers' own channels."]}}, "H2": {"fastest_at_400_°C": "H2 → 2 H", "log10 of a ceiling on the calculated channels' forward rate per second at 200, 300 and 400 °C": {"ωB97M-V": [-39.8, -31.6, -25.8], "PBE0-D3(BJ)": [-38.0, -30.1, -24.5], "r²SCAN-D4": [-39.4, -31.3, -25.6], "ωB97M(2)": [-39.8, -31.6, -25.8], "CCSD(T)": [-40.2, -31.9, -26.1]}}}}, "simulated_growth": {"about": "Simulated every 25 °C. Growth is the metal's atoms a nm² in the last cycle, and counts from 0.15. It's unlimited, as in chemical vapour deposition, if it's over 30 or if a dose of the precursor by itself still deposits over a quarter as much after 200 to 1,900 s of it, on the shared steps, which lack any traps or routes that this cycle's add. That deposit may then still be changing, by tenfold or more. What one reactant deposits otherwise is named at about that share, and etching is a net loss of the metal. Such rates assume an endless supply of gas. Self-limited growth needn't be saturated, since the cycle may clear the residues that stop a reactant by itself. A window is where growth is self-limited, the metal's share of the deposit is within 9 at.% of the film's, the precursor doesn't go on depositing with its residues, and no foreign solid is named. One is named only if it's favoured at the end of every dose (in unlimited growth, of the precursor's), among the elements and the incomplete set of compounds, nearly all binary, that were calculated. The face also has to hold over one atom a nm² of each of its foreign elements, even if only in whole ligands, so a solid may be favoured within a window too. Of several, the one that gains most for each of its atoms is named, though another may be more stable. All four functionals put every checked deposition from a halide, a carbonyl or RuO4 too far uphill, by about half of its enthalpy's mean size, so a lack of growth, or etching, may be false even where they agree.", "doubt": "The precursor's carbon has no sink in the model's main runs, so any that stays shuts the face, and limits the growth by assumption. A lack of deposition by the precursor alone, or a window's upper end, is therefore no sign that it's stable. In the other limit, if its carbon can also become graphite with no barrier, which may be too easy, the precursor alone first goes on depositing at 475 °C in rev-vdW-DF2. Only bare C atoms and chains become graphite, so any other fragments can jam the face, and delay that by over 100 K.", "rev-vdW-DF2": {"outcomes": {"50 to 75 °C": "no growth of IrAl, with solid Al2O3 favoured", "100 °C": "no growth of IrAl", "125 °C": "self-limited growth, with solid Al2O3 favoured", "150 to 350 °C": "self-limited growth", "375 to 450 °C": "self-limited growth, with solid C favoured", "475 to 650 °C": "self-limited growth"}, "°C": [100, 150, 200, 250, 300, 350, 400], "Ir in a cycle": [0, 1.8, 2.0, 2.0, 2.1, 2.4, 2.9], "Al in a cycle": [0, 1.8, 2.0, 2.0, 2.1, 2.4, 2.9], "Ir from the precursor alone, with no sink for its carbon": [0.0068, 0.026, 0, 0, 0, 0, 0], "Ir from the precursor alone, if its residues can form solids, and its carbon graphite, with no barrier": [0.0068, 0.026, 0, 0, 0, 0, 0], "C left in broken ligands by its first dose": [6.7, 7.5, 14, 20, 20, 20, 20], "at_100_°C_where_the_cycles_give_no_growth": {"left_on_each_nm2": {"H*": 5.8, "I*": 2.9, "Ir(Cp)*": 2.3, "AlI*": 1.0}, "most_limiting_step": "The face is still slowly filling with C, of which the doses remove less than they bring."}}, "r²SCAN+rVV10": {"outcomes": {"50 °C": "no growth of IrAl", "75 to 125 °C": "no growth of IrAl, with solid Al2O3 favoured", "150 to 200 °C": "no growth of IrAl", "225 to 650 °C": "self-limited growth"}, "°C": [100, 150, 200, 250, 300, 350, 400], "Ir in a cycle": [0, 0.044, 0.11, 1.9, 2.0, 2.2, 3.1], "Al in a cycle": [0, 0.044, 0.11, 1.9, 2.0, 2.2, 3.1], "Ir from the precursor alone, with no sink for its carbon": [0, 0, 0.028, 0, 0, 0, 0], "Ir from the precursor alone, if its residues can form solids, and its carbon graphite, with no barrier": [0, 0, 0.028, 0, 0, 0, 0], "earlier_cycles_that_did_grow_where_the_last_doesn't,_if_ten_or_more": {"175 °C": 22}, "C left in broken ligands by its first dose": [4.0, 6.2, 10, 15, 20, 20, 20], "at_200_°C_where_the_cycles_give_no_growth": {"left_on_each_nm2": {"H*": 5.4, "I*": 4.3, "Ir(Cp)*": 3.1, "AlI*": 1.1}, "most_limiting_step": "Ir(cyclo[CCHCHCHCH])* → Ir* + cyclo[CCHCHCHCH]*, in the dose and purge of AlI3. Its barrier on the bare face is 1.52 eV. Made ten times faster both ways, it raises the growth a few cycles later from 0.11 to 0.66, the most of 17 tried that pile up no residue. Over the last 20 of 200 more cycles the mean growth is 0.66 with that haste, and 0.11 without. It makes a bare adatom, which real growth may not need."}}, "optB88-vdW": {"outcomes": {"50 to 75 °C": "no growth of IrAl, with solid Al2O3 favoured", "100 to 125 °C": "no growth of IrAl", "150 to 300 °C": "self-limited growth", "325 to 400 °C": "self-limited growth, with solid C favoured", "425 to 650 °C": "self-limited growth"}, "°C": [100, 150, 200, 250, 300, 350, 400], "Ir in a cycle": [0, 0.45, 2.1, 2.4, 2.9, 3.4, 3.8], "Al in a cycle": [0, 0.45, 2.1, 2.4, 2.9, 3.4, 3.8], "Ir from the precursor alone, with no sink for its carbon": [0.009, 0.011, 0, 0, 0, 0, 0], "Ir from the precursor alone, if its residues can form solids, and its carbon graphite, with no barrier": [0.009, 0.011, 0, 0, 0, 0, 0], "C left in broken ligands by its first dose": [3.5, 3.7, 16, 20, 20, 20, 20], "at_125_°C_where_the_cycles_give_no_growth": {"left_on_each_nm2": {"Ir(Cp)*": 3.9, "I*": 2.7, "H*": 1.6, "AlI3*": 1.2}, "most_limiting_step": "Ir(cyclo[CCHCHCHCH])* → Ir* + cyclo[CCHCHCHCH]*, in the dose and purge of AlI3. Its barrier on the bare face is 1.19 eV. Made ten times faster both ways, it raises the growth a few cycles later from 0.021 to 0.099, the most of 15 tried that pile up no residue. Over the last 20 of 200 more cycles the mean growth is 0.099 with that haste, and 0.021 without. It makes a bare adatom, which real growth may not need."}}, "RPBE": {"outcomes": {"50 to 175 °C": "no growth of IrAl", "200 °C": "no growth of IrAl, with solid C favoured", "225 °C": "self-limited growth, with solid C favoured", "250 °C": "self-limited growth", "275 to 475 °C": "self-limited growth, with solid C favoured", "500 to 650 °C": "self-limited growth"}, "°C": [100, 150, 200, 250, 300, 350, 400], "Ir in a cycle": [0, 0, 0.15, 0.45, 0.5, 0.63, 0.91], "Al in a cycle": [0, 0, 0.15, 0.45, 0.5, 0.63, 0.91], "Ir from the precursor alone, with no sink for its carbon": [0, 0, 0.028, 0, 0, 0, 0], "Ir from the precursor alone, if its residues can form solids, and its carbon graphite, with no barrier": [0, 0, 0.028, 0, 0, 0, 0.068], "earlier_cycles_that_did_grow_where_the_last_doesn't,_if_ten_or_more": {"200 °C": 17}, "C left in broken ligands by its first dose": [0, 0.1, 1.2, 7.5, 12, 12, 12], "at_200_°C_where_the_cycles_give_no_growth": {"left_on_each_nm2": {"AlI*": 1.7, "I*": 1.5, "Ir(Cp)*": 1.4, "Al(Cp)*": 1.1}, "most_limiting_step": "Ir(cyclo[CCHCHCHCH])* → Ir* + cyclo[CCHCHCHCH]*, in the dose and purge of AlI3. Its barrier on the bare face is 1.43 eV. Made ten times faster both ways, it raises the growth a few cycles later from 0.15 to 0.29, the most of 16 tried that pile up no residue. Over the last 20 of 200 more cycles the mean growth is 0.29 with that haste, and 0.15 without. It makes a bare adatom, which real growth may not need."}}, "rev-vdW-DF2, if every adsorbate crowds every other": {"50 to 175 °C": "no growth of IrAl", "200 to 300 °C": "self-limited growth, off the film's composition", "325 to 350 °C": "self-limited growth", "375 to 475 °C": "self-limited growth, off the film's composition", "500 °C": "self-limited growth", "525 °C": "self-limited growth, off the film's composition", "550 to 650 °C": "self-limited growth"}, "rev-vdW-DF2, if a metal atom can join or leave the film with one halogen, as at a kink": {"50 to 75 °C": "no growth of IrAl, with solid Al2O3 favoured", "100 °C": "no growth of IrAl", "125 °C": "self-limited growth, with solid Al2O3 favoured", "150 to 350 °C": "self-limited growth", "375 to 450 °C": "self-limited growth, with solid C favoured", "475 to 650 °C": "self-limited growth"}}, "one_simulated_cycle": {"about": "Cycle 16 of rev-vdW-DF2's simulation at 250 °C, on each nm². Only the largest amounts are given.", "doses": [{"dose": "IrCp(CO)2", "gases_given_off_less_taken_up": {"CO(g)": 4.0, "IrCp(CO)2(g)": -2.0, "H2(g)": 2.0, "AlCpI2(g)": 0.0068}, "left_after_its_purge": {"I*": 5.2, "CCHCHCHC*": 3.9}, "change_in_solids": {"IrAl(s)": 1.8, "Ir(s)": 0.21}}, {"dose": "AlI3", "gases_given_off_less_taken_up": {"I2(g)": 3.0, "AlI3(g)": -2.1, "[AlI3]2(g)": -0.02}, "left_after_its_purge": {"CCHCHCHC*": 3.9, "I*": 3.6, "AlI*": 1.9, "AlI3*": 0.097}, "change_in_solids": {"IrAl(s)": 0.22, "Ir(s)": -0.21}}, {"dose": "H2", "gases_given_off_less_taken_up": {"H2(g)": -3.0, "CpH(g)": 2.0, "AlI3(g)": 0.17, "cyclo[CH2CH2CH2CHCH](g)": 0.0076, "HI(g)": 0.0072}, "left_after_its_purge": {"I*": 3.3, "CCHCHCHC*": 1.9, "AlI*": 1.7, "AlI3*": 0.066}, "change_in_solids": {}}]}, "simulated_window_up_to_400_°C": {"rev-vdW-DF2": "150 to 350 °C", "r²SCAN+rVV10": "225 to 400 °C", "optB88-vdW": "150 to 300 °C", "RPBE": "250 °C", "agreement": "All have one, and share 250 °C.", "rev-vdW-DF2, if every adsorbate crowds every other": "325 to 350 °C", "rev-vdW-DF2, if a metal atom can join or leave the film with one halogen, as at a kink": "150 to 350 °C", "what the precursor's own deposition leaves of each window if its carbon can also become graphite with no barrier": {"rev-vdW-DF2": "150 to 350 °C", "r²SCAN+rVV10": "225 to 400 °C", "optB88-vdW": "150 to 300 °C", "RPBE": "250 °C"}, "caveat": "Within rev-vdW-DF2's window, a long dose of the precursor by itself favours solid C. It might go on decomposing on that solid, which the model can't show, so a real window may end far lower.", "solids_within_a_cycle": "At 250 °C rev-vdW-DF2 favours solid C after IrCp(CO)2, by 1.17 eV an atom; and C after AlI3, by 1.40 eV an atom. The model keeps such atoms on top, for another dose to remove, so a real film may be less pure, or that solid.", "self-limited growth, without the window's other conditions": {"rev-vdW-DF2": "125 to 400 °C", "r²SCAN+rVV10": "225 to 400 °C", "optB88-vdW": "150 to 400 °C", "RPBE": "225 to 400 °C"}}}